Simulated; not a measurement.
{"formula": "FeAl3", "space_group": "P4_2/mnm", "property": "point defect", "of": {"defect": "Ga on Al's site", "site": ["Al", "4c", 0, 0.5, 0]}, "method": {"name": "HSE06 supercell at one k-point, with the atoms held where r²SCAN left them after a search in PBEsol, and corrected for its size", "program": "VASP 6.6.1, with our DFT code for the band gap and the permittivities, and pydefect 0.10.1 for the correction"}, "notes": ["VASP then ran HSE06 on one of the defect's structures and on the perfect cell, with the atoms held. Those are the states that were stable in r²SCAN or might become so, and the hybrid hasn't tested any other charge. The valence-band top is the perfect cell's highest level, moved by r²SCAN's step from its k-point to the true top, and the gap of 0.7 eV is HSE06's by our DFT code.", "An electron that might trap itself beside it wasn't sought. Only the nearest neighbours are listed, so longer bonds may be left out.", "HSE06 may make the gap of a non-magnetic compound of Fe far too wide, as it does pyrite's by over 1 eV, so levels may lie nearer one edge or both than is given.", "The remaining notes are on the crystal's structure and ground state.", "r²SCAN puts the magnetic metals Cr, Fe and Co too low in energy beside many of their compounds, so one that has been made can seem unstable, most of all where that element is among its competing phases.", "In an intermetallic compound, boride, carbide or silicide of a transition metal, the gap in r²SCAN can be too wide as well as too narrow."], "structure": {"cell": {"a": 6.239, "c": 6.265}, "sites": [["Fe", "4f", 0.1544, 0.1544, 0], ["Al", "4c", 0, 0.5, 0], ["Al", "8j", 0.344, 0.344, 0.2628]], "relaxed_in": "r²SCAN", "starting_structure": "a calculated one from the Alexandria database"}, "values": {"host_band_gap_eV": 0.66, "stable_charges": [0], "transition_levels": []}, "ground_state": {"method": "r²SCAN", "program": "our DFT code", "energy_above_hull_meV_per_atom": 19, "magnetic_order": "none"}, "notes_on_the_results": {"notes": ["Charges from +2 to −2 were calculated, in a supercell of 64 atoms whose images lie 10.8 Å apart. There, at one mean-value k-point, away from Γ, VASP relaxed 15 defect structures with PBEsol, and then, with r²SCAN, the best at each charge that the defect held. A relaxation stops, often at its first step in the second functional, once it is predicted to gain under 4 meV more in the first or 8 meV in the second, and that gain is counted. One that runs out of steps may have up to 50 meV left. The size correction (after Kumagai and Oba) uses a static permittivity of 34 to 53 by axis. Of two sites it is on the one that is lowest at a charge of 0, by 0.13 eV in PBEsol. Its other charges were started only there, and on another site its levels may differ.", "The defect is neutral at every Fermi level, with no level found in the gap. No positive state was found to be stable in the gap. No negative state was found to be stable in the gap.", "Counting from the valence-band top, the study from r²SCAN's energies, in the same gap, has no level in the gap.", "At a charge of 0, it has 2 Fe at 2.34 Å and 8 Al at 2.79 to 2.88 Å, where Al had 2 Fe at 2.36 Å and 8 Al at 2.79 to 2.87 Å."], "on_the_method": {"known_error": "This sort of defect wasn't checked systematically, but donors' levels deeper than 0.1 eV were 0.3 eV from measured ones on average, and anion vacancies' 0.5 eV."}}, "run_times": {"this_property": ["Our DFT code, r²SCAN single point (16 atoms, 36 k-points): 6 s on 4 vCPUs (Intel Xeon Platinum 8488C).", "Our DFT code, HSE06 single point with band energies (16 atoms, 54 k-points, bands at 3 k-points): 60 s on 16 vCPUs (Intel Xeon).", "Our DFT code, r²SCAN single point with band energies (16 atoms, 5×5×5 k-mesh, bands at 4 k-points): 8 s on 4 vCPUs (Intel Xeon 6975P-C).", "Our DFT code, r²SCAN DFPT Γ-point phonons, permittivity and Born charges with their ground state (16 atoms, 5×5×5 k-mesh, further k-points of its own for the field's response): 42 s on 16 vCPUs (AMD EPYC).", "pydefect, finite-size charge corrections, 11 runs: 2 to 4 s each on 4 vCPUs (Intel Xeon), summing to 35 s.", "Its runs, timed or not, include those on the perfect crystal, and the semilocal search for the defect's structures."]}}